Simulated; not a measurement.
{"formula": "LiTaF6", "space_group": "R-3", "property": "relaxed structure and formation energy", "method": {"name": "r²SCAN", "program": "dft", "known_error": "On oxides and halides in our tests, it missed measured formation enthalpies by 0.07 eV per atom and volumes by 1% on average. Its competing phases and elements may have used one too. Put on one zero, their energies agreed within 0.13 meV per atom in nine of ten, but about one magnetic run in fifty ended in another state."}, "notes": ["A learned potential took the relaxation's first steps, and DFT finished it. No distortion of lower symmetry was looked for, except any that an order of spins or orbitals brings, so the crystal may be unstable against one.", "The values with spin–orbit coupling rest on a further run, with no atom moved. All the others leave it out.", "The hull is built from a list of measured and predicted phases of these elements, in the same method. Most of those were relaxed by a learned potential and then loosely by DFT, which in a few left the potential's cell as it was.", "In our tests the cohesive energies of 22 transition metals missed by 0.4 eV per atom on average, and a compound carries its elements' errors in proportion.", "The formation energy is relative to bcc Li, bcc Ta and F₂ molecules.", "The gap of a halide in r²SCAN is typically 25 to 35% too narrow, by our tests.", "With spin–orbit coupling a gap in r²SCAN is usually too narrow, so it needn't be nearer the real one than the gap without."], "values": {"formation_energy_eV_per_atom": -3.492, "energy_above_hull_meV_per_atom": 0, "cohesive_energy_eV_per_atom": 5.34, "band_gap_eV": 7.12, "gap_is_direct": false, "least_direct_gap_eV": 7.17, "density_g_per_cm3": 4.71, "volume_Å3_per_atom": 13.31, "magnetic_order": "none", "formation_energy_with_spin_orbit_eV_per_atom": -3.49, "band_gap_with_spin_orbit_eV": 6.97, "least_direct_gap_with_spin_orbit_eV": 7.03, "dimensions_of_bonding": 3, "is_polar": false, "nearest_neighbours_Å": {"Ta–F": 1.91, "Li–F": 2.01}, "neighbours": {"Li": "6 F at 2.01 Å [LiF₆ octahedron]", "Ta": "6 F at 1.91 Å [TaF₆ octahedron]", "F": "1 Ta at 1.91 Å and 1 Li at 2.01 Å"}, "shortest_distances_of_other_pairs_Å": {"Li–Ta": 3.77}, "lowest_mixture_of_other_formulas": [{"formula": "TaF5", "space_group": "C2/m", "share_of_atoms": 0.5, "formation_energy_eV_per_atom": -3.468, "structure_is_from": "the Materials Project"}, {"formula": "Li3TaF8", "space_group": "C2/c", "share_of_atoms": 0.5, "formation_energy_eV_per_atom": -3.366, "structure_is_by_analogy": true}], "energy_above_that_mixture_meV_per_atom": -75}, "structure": {"cell": {"a": 5.205, "c": 13.618}, "sites": [["Li", "3a", 0, 0, 0], ["Ta", "3b", 0, 0, 0.5], ["F", "18f", 0.0088, 0.4023, 0.2475]], "relaxed_in": "r²SCAN", "before_relaxation": {"source": "a calculated one from the Materials Project", "space_group": "R-3", "cell": {"a": 5.169, "c": 13.578}, "sites": [["Li", "3a", 0, 0, 0], ["Ta", "3b", 0, 0, 0.5], ["F", "18f", 0.0066, 0.3977, 0.248]]}}, "notes_on_the_results": {"notes": ["Through its 6 F, Li shares corners with 6 Ta. Through its 6 F, Ta shares corners with 6 Li.", "Another structure of this formula, one built by analogy with a form of LiVF₆, in space group C2/m, lies 3 meV per atom above the crystal, which counts as a tie, and its volume is about 10% larger.", "The relaxed crystal is itself among the listed phases, one from the Materials Project, and the Materials Project or the COD lists a sample in its space group.", "No moments survive from a start with parallel spins.", "The band gap is indirect, from Γ to the zone-boundary point k = (0.5, 0, 0.5). The least direct gap lies at a point near k = (0, 0.34, 0.03). Here k is in the reciprocal axes of the conventional cell."]}, "run_times": {"relaxation_and_ground_state": ["r²SCAN single point, 3 runs (8 atoms): from 3 s (4×4×4 k-mesh) to 8 s (7×7×7 k-mesh) on 4 vCPUs (AMD EPYC), summing to 16 s.", "r²SCAN relaxation (8 atoms, 98 k-points, 7 steps): 9 s on 4 vCPUs (AMD EPYC).", "r²SCAN single point with band energies, 2 runs (8 atoms, 98 k-points): 3 s (bands at 25 k-points) and 4 s (bands at 91 k-points) on 4 vCPUs (AMD EPYC).", "r²SCAN+SOC single point with band energies (8 atoms, 4×4×4 k-mesh, bands at 10 k-points): 4 s on 4 vCPUs (AMD EPYC).", "r²SCAN+SOC single point with band energies (8 atoms, 4×4×4 k-mesh, with a search for the band edges over many further k-points): 5 s on 16 vCPUs (AMD EPYC).", "Together these used 3.7 vCPU-minutes."]}}